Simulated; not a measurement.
{"series": "Guests making the same hops into vacancies of amorphous Zr₄₁Si₁₁N₄₈, in which only the guest changes", "guest": "Zn", "host": "amorphous Zr₄₁Si₁₁N₄₈", "what": "One Zn atom on a site of Zr, hopping into a vacancy of that site's element beside it. A real glass needn't diffuse by vacancies, which can close up, above all when it's warm.", "method": "Plane-wave PAW DFT in our DFT code, in neutral cells at the host's own lattice, with a Gaussian smearing of 0.1 eV and no vibrational terms. r²SCAN relaxed the atoms to about 0.025 eV/Å, and ran climbing-image elastic bands to 0.06, at the one k-point (¼, ¼, ¼) and without the program's default test that a top has only one unstable direction. Its energies are single points with a search for lower electronic states, on a shifted 2×2×2 mesh, with a smooth cutoff centred on 510 eV, and are extrapolated to no smearing. PBEsol and RPBE have the same structures, scaled to the host's volume in that functional, with no relaxation or search of their own, so a very low barrier can come out negative. They start from r²SCAN's state, or for a foreign guest from V to Ni afresh, with a moment on it.", "search": "The learned potential PET-MAD-S 1.6 tried 24 random vacancies, each with up to three of its nearest like atoms. 19 stayed open at both ends of a hop with a barrier, and each took its easiest such hop. r²SCAN ran 11 of them for the host's own atom, and these are among those that it confirmed. So they aren't a fair sample of all its sites, and probably favour that atom over a guest. A guest starts from that atom's band. The potential also relaxed three bowed paths for it, and r²SCAN ran the lowest that went another way, if that was about as low. Other neighbours' hops, and the vacancy's way back round the guest, weren't tried.", "definitions": "The substitution energy is that of exchanging a host atom for the guest, with both elements as reservoirs. It and the binding count from any lower state to which the host relaxed once its atom was put back (host_settled_by_eV). A vacancy's formation energy is against its own element too. The binding is positive where the guest makes the vacancy cheaper to form. The barrier is the path's top over its start. The activation over the host's own atom is the guest's barrier, less that atom's on the same hop and less the binding. An element's reference is its crystal, relaxed in each functional: hexagonal close-packed Zn; hexagonal close-packed Zr. A rate is (kT/h) exp(−barrier/kT), with that prefactor assumed, for a guest that is already at the start. It ignores the hop back, and so is no rate of diffusion. Neighbours lie within 0.45 Å of the sum of the two covalent radii. Charges and volumes are Bader's, and are null where the program warned of unstable basins at or beside the guest, and for Be, whose charges proved erratic. Moments are Hirshfeld's, and in a host that is otherwise no magnet a small one on the cell alone may be an artefact. atoms_near lists those within 3.6 Å of the guest, by their x, y and z from it in Å. band is at the one k-point, and gives each image's distance of the guest from its start in Å, and its energy in eV. Of the other bands, an unfinished one was usually stopped as too high, so its top is no saddle, and one to no well ends under 0.05 eV below its top. band's_warnings are the program's own codes. estimated_change_at_a_relaxed_volume_eV comes from the pressures and the bulk modulus, and isn't included in any value.", "lab_check": "This sort of host hasn't been checked. In metallic glasses, changes between guests in the main method's mean activation over the host's own atom missed those in measured activation energies of diffusion by 105% of their size.", "known_errors": "Sites differ, and one guest's barriers in one host scatter by a median 60% of their mean. A missed path leaves a barrier too high. Twice as many bowed paths from another seed moved 48 barriers by a mean of 0.000 eV (0.0% of their mean size). Going from the one k-point to the mesh moved 1309 barriers of voids and vacancies by a mean of 0.05 eV (5% of their mean size), and a 3×3×3 mesh then moved 16 voids' barriers by a mean of 0.02 eV (1% of their mean size). VASP's r²SCAN, on the same structures, differed from 23 barriers by a mean of 0.005 eV (0.5% of their mean size). The test of a top's order left 13 voids' barriers unchanged, 12 of them in metallic glasses. Three more, in trial cells of nitrides, gave no comparison, as the repeat found a lower start. No larger cell was tried.", "the_host": {"cells": "3 periodic cells with no surface, chosen from four or five for a low energy and no strong Bragg peak, though so small a cell can be partly ordered or demixed. Learned potentials quenched them from the melt (NEP89, under 1 GPa, at about 100 and 500 K/ps; PET-MAD-S 1.6 at about 200 K/ps), with springs to keep hot anions from pairing. The learned PET-MAD-S 1.6 annealed each briefly and kept whichever of 430 or more local disturbances, swaps of unlike atoms among them, lowered it, and r²SCAN relaxed it to about zero stress. Such a glass can still settle further, and a deposited film can be more porous, less pure or crystalline.", "atoms_in_a_cell": {"N": 54, "Si": 12, "Zr": 46}, "in_r²SCAN_without_spin": {"density_g_cm3": 5.44, "one_cell's_rough_bulk_modulus_GPa": 140, "states_at_the_Fermi_level_per_eV_and_atom": 0.15}}, "over_the_hops": {"on_Zr_sites": {"substitution_energy_eV": {"count": 4, "mean": {"r²SCAN": 3.13, "PBEsol": 3.33, "RPBE": 3.03}, "r²SCAN's_range": [2.65, 3.68], "r²SCAN's_standard_error": 0.23, "methods'_agreement_beyond_0.05_eV": {"on_each_member's_sign": {"agree": 4, "disagree": 0}, "on_each_pair's_order": {"agree": 6, "disagree": 0}}}, "activation_over_the_host's_own_atom_eV": {"count": 2, "mean": {"r²SCAN": -1.53, "PBEsol": -1.74, "RPBE": -1.56}, "r²SCAN's_range": [-1.62], "r²SCAN's_standard_error": 0.09, "methods'_agreement_beyond_0.05_eV": {"on_each_member's_sign": {"agree": 2, "disagree": 0}, "on_each_pair's_order": {"agree": 0, "disagree": 0, "too_close_to_tell": 1}}}}}, "hops": [{"hop": 1, "cell": 1, "between_sites_of": "Zr", "substitution_energy_eV": {"r²SCAN": 2.65, "PBEsol": 2.84, "RPBE": 2.57}, "activation_over_the_host's_own_atom_eV": {"PBEsol": -1.65, "RPBE": -1.57}, "barrier_of_the_host's_own_atom_eV": {"r²SCAN": 2.61, "PBEsol": 2.78, "RPBE": 2.51}, "vacancy's_formation_energy_with_no_guest_eV": {"r²SCAN": 1.91, "PBEsol": 2.04, "RPBE": 1.53}, "in_r²SCAN": {"with_no_vacancy": {"distance_from_the_site_Å": 0.4, "neighbours": {"N": {"count": 3, "shortest_Å": 2.01, "mean_Å": 2.05}, "Si": {"count": 1, "shortest_Å": 2.48, "mean_Å": 2.48}, "Zr": {"count": 5, "shortest_Å": 2.83, "mean_Å": 3.16}}, "charge_e": 0.85, "volume_Å³": 12.2, "moment_μB": 0.0}, "at_the_start": {"neighbours": {"N": {"count": 3, "shortest_Å": 1.95, "mean_Å": 2.08}, "Si": {"count": 1, "shortest_Å": 2.49, "mean_Å": 2.49}, "Zr": {"count": 5, "shortest_Å": 2.91, "mean_Å": 3.27}}, "charge_e": 0.88, "volume_Å³": 13.0, "moment_μB": 0.0}, "at_the_top": {"neighbours": {"N": {"count": 2, "shortest_Å": 1.85, "mean_Å": 1.87}, "Zr": {"count": 3, "shortest_Å": 3.08, "mean_Å": 3.11}}, "charge_e": 0.86, "volume_Å³": 15.5, "moment_μB": 0.0, "cell's_moment_μB": 0.2, "atoms_near": "N 1.72 0.07 -0.68; N -1.68 -0.20 0.85; Si -0.02 2.11 1.91; Zr -2.87 -0.73 -0.83; Zr -1.06 -0.52 2.86; Zr 2.95 0.59 0.92; Si -1.24 -3.04 -0.56; N -0.08 -2.40 2.45; Zr -2.77 1.67 1.25; Zr -0.47 -1.79 -2.94"}, "moving_most_across_the_top": "the guest", "at_the_end": {"neighbours": {"N": {"count": 2, "shortest_Å": 1.95, "mean_Å": 2.0}, "Si": {"count": 1, "shortest_Å": 2.51, "mean_Å": 2.51}, "Zr": {"count": 5, "shortest_Å": 3.12, "mean_Å": 3.22}}, "charge_e": 0.6, "volume_Å³": 15.9, "moment_μB": 0.0}, "jump_Å": 2.89, "neighbours_left_behind": 7, "other_atoms_that_moved_over_1_Å": [], "band": [[0.0, 0.0], [0.4, 0.09], [0.8, 0.14], [1.2, 0.31], [1.6, 0.55], [2.1, 0.68], [2.5, 0.61], [2.9, 0.55]], "moved_with_spin": false, "rise_in_the_cell's_pressure_from_start_to_top_GPa": 0.21, "estimated_change_at_a_relaxed_volume_eV": {"barrier": 0.0}}}, {"hop": 2, "cell": 2, "between_sites_of": "Zr", "no_barrier": "From both sites the guest relaxed to within 1 Å of one place, so it makes no hop between them.", "no_binding": "The guest's places with and without the vacancy are 1.1 Å apart, so the difference between two sites might count as binding.", "doubts": ["At the start, the guest lies over 1 Å from its place in the hop of the host's own atom."], "substitution_energy_eV": {"r²SCAN": 3.35, "PBEsol": 3.59, "RPBE": 3.3}, "barrier_of_the_host's_own_atom_eV": {"r²SCAN": 2.05, "PBEsol": 2.2, "RPBE": 1.78}, "vacancy's_formation_energy_with_no_guest_eV": {"r²SCAN": 2.21, "PBEsol": 2.77, "RPBE": 2.02}, "in_r²SCAN": {"with_no_vacancy": {"distance_from_the_site_Å": 0.0, "neighbours": {"N": {"count": 5, "shortest_Å": 2.09, "mean_Å": 2.19}, "Zr": {"count": 6, "shortest_Å": 2.93, "mean_Å": 3.03}}, "charge_e": 1.05, "volume_Å³": 9.9, "moment_μB": 0.0, "cell's_moment_μB": 0.4}, "at_the_start": {"neighbours": {"N": {"count": 2, "shortest_Å": 1.94, "mean_Å": 1.95}, "Si": {"count": 1, "shortest_Å": 2.36, "mean_Å": 2.36}, "Zr": {"count": 5, "shortest_Å": 3.16, "mean_Å": 3.27}}, "charge_e": 0.83, "volume_Å³": 13.6, "moment_μB": 0.0}}}, {"hop": 3, "cell": 2, "between_sites_of": "Zr", "no_barrier": "From both sites the guest relaxed to within 1 Å of one place, so it makes no hop between them.", "no_binding": "The guest's places with and without the vacancy are 2.0 Å apart, so the difference between two sites would count as binding.", "doubts": ["At the start, the guest lies over 1 Å from its place in the hop of the host's own atom."], "substitution_energy_eV": {"r²SCAN": 2.84, "PBEsol": 3.14, "RPBE": 2.83}, "barrier_of_the_host's_own_atom_eV": {"r²SCAN": 0.39, "PBEsol": 0.32, "RPBE": 0.45}, "vacancy's_formation_energy_with_no_guest_eV": {"r²SCAN": 4.47, "PBEsol": 4.95, "RPBE": 3.87}, "in_r²SCAN": {"with_no_vacancy": {"distance_from_the_site_Å": 0.2, "neighbours": {"N": {"count": 4, "shortest_Å": 1.97, "mean_Å": 2.1}, "Zr": {"count": 7, "shortest_Å": 2.88, "mean_Å": 3.08}}, "charge_e": 1.05, "volume_Å³": 10.6, "moment_μB": 0.0}, "at_the_start": {"neighbours": {"N": {"count": 3, "shortest_Å": 1.91, "mean_Å": 1.97}, "Zr": {"count": 4, "shortest_Å": 2.98, "mean_Å": 3.11}}, "charge_e": 1.08, "volume_Å³": 13.0, "moment_μB": 0.0}}}, {"hop": 4, "cell": 3, "between_sites_of": "Zr", "doubts": ["Some of these results are doubtful; see the notes after them."], "substitution_energy_eV": {"r²SCAN": 3.68, "PBEsol": 3.76, "RPBE": 3.4}, "barrier_of_the_host's_own_atom_eV": {"r²SCAN": 2.83, "PBEsol": 2.83, "RPBE": 2.58}, "vacancy's_formation_energy_with_no_guest_eV": {"r²SCAN": 5.22, "PBEsol": 5.4, "RPBE": 4.23}, "in_r²SCAN": {"with_no_vacancy": {"distance_from_the_site_Å": 0.4, "neighbours": {"N": {"count": 3, "shortest_Å": 1.99, "mean_Å": 2.0}, "Zr": {"count": 2, "shortest_Å": 2.98, "mean_Å": 3.2}}, "charge_e": 1.12, "volume_Å³": 12.8, "moment_μB": 0.0}, "at_the_start": {"neighbours": {"N": {"count": 4, "shortest_Å": 1.97, "mean_Å": 2.05}, "Zr": {"count": 3, "shortest_Å": 2.95, "mean_Å": 3.2}}, "charge_e": 1.16, "volume_Å³": 11.9, "moment_μB": 0.0}, "at_the_top": {"neighbours": {"N": {"count": 4, "shortest_Å": 1.96, "mean_Å": 2.07}, "Zr": {"count": 3, "shortest_Å": 2.96, "mean_Å": 3.21}}, "charge_e": 1.16, "volume_Å³": 12.1, "moment_μB": 0.0, "cell's_moment_μB": 0.1, "atoms_near": "N 0.51 1.17 1.48; N -1.76 -0.69 0.84; N 0.69 0.88 -1.79; N 1.28 -1.56 0.70; Zr 1.28 -0.42 2.64; N -1.81 -1.07 -2.30; Zr -2.99 -1.18 -0.56; Zr -1.08 0.91 -3.11; Zr 1.71 2.79 -1.49"}, "moving_most_across_the_top": "Si, 5.8 Å from the guest", "at_the_end": {"neighbours": {"N": {"count": 3, "shortest_Å": 1.95, "mean_Å": 2.01}, "Zr": {"count": 2, "shortest_Å": 2.97, "mean_Å": 3.05}}, "charge_e": 1.17, "volume_Å³": 12.0, "moment_μB": 0.0}, "jump_Å": 3.09, "neighbours_left_behind": 4, "other_atoms_that_moved_over_1_Å": ["Si 1.7"], "band": [[0.0, 0.0], [0.0, 0.06], [0.0, 0.04], [0.1, 0.16], [0.1, 0.34], [0.1, -0.52], [0.5, -0.33], [1.5, 0.09], [2.2, -0.41], [2.7, -0.21], [3.1, -0.29]], "band's_warnings": ["neb_end_point"], "moved_with_spin": false, "rise_in_the_cell's_pressure_from_start_to_top_GPa": 0.22, "estimated_change_at_a_relaxed_volume_eV": {"barrier": -0.02}}, "notes_on_the_results": {"doubts": ["The motion across the top is chiefly that of other atoms, so the barrier of the hopping atom's own step may differ.", "At the end, a host atom lies over 1 Å from its place in the hop of the host's own atom."]}}], "run_times": ["r²SCAN relaxations and elastic bands in our DFT code, for a hop into a vacancy, 4 runs (111 atoms): 23 to 46 s each on one H200.", "searches for lower electronic states, and single points in r²SCAN, PBEsol and RPBE, in our DFT code, 7 runs (111 to 112 atoms): 25 to 129 s each on one H200.", "a search for paths on the learned potential PET-MAD-S 1.6, 4 runs (111 atoms): 56 to 696 s each on 4 vCPUs (AMD EPYC, Intel Xeon).", "r²SCAN relaxations and elastic bands in our DFT code, for a hop into a vacancy, 4 runs (111 atoms): 15 to 37 s each on one H100.", "searches for lower electronic states, and single points in r²SCAN, PBEsol and RPBE, in our DFT code, 8 runs (111 to 112 atoms): 31 to 119 s each on one H100.", "r²SCAN relaxations in our DFT code, of a guest on the host's site, 4 runs (112 atoms): 99 to 164 s each on 8 vCPUs (AMD EPYC 9755).", "r²SCAN relaxation of an element's crystal in our DFT code, 2 runs (2 atoms): 9 to 12 s each on 8 vCPUs (AMD EPYC).", "PBEsol relaxation of an element's crystal in our DFT code, 2 runs (2 atoms): 6 to 8 s each on 8 vCPUs (AMD EPYC).", "RPBE relaxation of an element's crystal in our DFT code, 2 runs (2 atoms): 7 to 9 s each on 8 vCPUs (AMD EPYC)."]}